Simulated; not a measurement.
{"formula": "Ra2NBr", "space_group": "R-3m", "property": "spin–orbit splittings at the band edges", "method": {"name": "r²SCAN with spin–orbit coupling", "program": "dft", "known_error": "In our tests on 11 semiconductors with no atom heavier than tellurium, r²SCAN's split-off energies were typically 5% under the measured ones (in Carrier and Wei, arXiv:cond-mat/0403409), while its gaps are usually too narrow, and its spin splittings have had only one test against measurement (Sakano et al., arXiv:1205.3005)."}, "notes": ["The bands, and so the gap, were made self-consistent with spin–orbit coupling, with no atom moved.", "The crystal has an inversion, which with time reversal keeps every level twofold, so no band's spins are split.", "Coordinates of k are in the reciprocal axes of the conventional cell.", "The remaining notes are on the crystal's structure and ground state.", "Nearly all the compounds of Ra from which the hull is built are copies of like elements' compounds, so a missing competing phase is likelier than usual."], "caution": "The crystal's structure or ground state is in some doubt; see the notes after the results.", "values": {"r²SCAN_gap_without_the_coupling_eV": 1.11, "r²SCAN_gap_with_the_coupling_eV": 1.05, "valence_top_at": "zone-boundary point k = (0, 0.5, 1)", "conduction_bottom_at": "Γ", "valence_spin_splitting_meV": 0, "valence_spin_splitting_coefficient_α_eV_Å": 0, "conduction_spin_splitting_meV": 0, "conduction_spin_splitting_coefficient_α_eV_Å": 0}, "structure": {"cell": {"a": 4.217, "c": 24.556}, "sites": [["Ra", "6c", 0, 0, 0.2712], ["N", "3a", 0, 0, 0], ["Br", "3b", 0, 0, 0.5]], "relaxed_in": "r²SCAN+rVV10", "starting_structure": "a guess, made by putting other elements into another crystal's structure, with its cell estimated from like compounds, by learned potentials and a fit to DFT's volumes"}, "ground_state": {"method": "r²SCAN+rVV10", "program": "dft", "energy_above_hull_meV_per_atom": 0, "magnetic_order": "none"}, "notes_on_the_results": {"notes": ["Without the coupling, neither edge is a threefold level that lies clear of the other bands, so no split-off energy is given.", "The remaining notes are on the crystal's structure and ground state.", "At its size, the gap in r²SCAN+rVV10 is typically 20 to 40% too narrow, by our tests, and can be under half the real one."]}, "run_times": {"this_property": ["r²SCAN single point, 2 runs (4 atoms): 9 s (100 k-points) and 13 s (392 k-points) on 4 vCPUs (Intel Xeon).", "r²SCAN single point with band energies, 2 runs (4 atoms, 100 k-points): 8 s (bands at 8 k-points) and 14 s (bands at 50 k-points) on 4 vCPUs (Intel Xeon).", "r²SCAN+SOC single point with band energies (4 atoms, 100 k-points, with a search for the band edges over many further k-points): 47 s on 16 vCPUs (Intel Xeon).", "Together these used 15 vCPU-minutes."]}}